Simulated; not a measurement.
{"series": "A film of tetragonal (P4mm) PbTiO₃ (001), 21 cation planes thick, at the polar bulk's lattice, between Pt(001) electrodes", "what_changes": "the film's endings", "about": "These values are gathered from the members' own records, and the series may have further members that aren't given here. A pair of members is compared in the methods that have both. The methods disagree on it if two put it in opposite orders, each by more than any stated margin, and it's otherwise too close to tell if one is within that margin. Signs are counted likewise. A percentage is null where the mean size is within the margin. Agreement between methods doesn't show that they're right.", "quantities": [{"quantity": "the electron barrier at the top electrode, with the polarisation pointing towards it, with HSE06's band edges, in eV", "methods_and_checks": ["Each is a shorted, periodic stack at 0 K, relaxed in r²SCAN+rVV10 in VASP from one domain, with interfaces that the learned potential PET-MAD proposed. The other methods are single points on that structure. The electrodes are strained onto the film, by amounts and in cells that can differ between members. An alloy is one ordered arrangement. A stack with an electrode of pure Fe, Co or Ni has collinear spin, and any other has no spin, even if it's magnetic. A barrier is the distance from the Fermi level to the film's band edge, extrapolated to its outermost cations along the straight line of the electrostatic potential at its middle's atoms, whose slope is the field. In a polar (001) fluorite that line is fitted with a tail from each face, which falls to 31% a plane, so its field is the one that the middle would have without the faces' distortions. The values with HSE06's edges are r²SCAN+rVV10's, moved by HSE06's shift of the edge in the film's bulk, so for one bulk their changes are r²SCAN+rVV10's own. These ideal interfaces miss our marks against measured ones, which are rough, oxidised and full of defects. Our 52 barriers with HSE06's edges are a mean of 0.6 eV (28%) off, counting three that we couldn't calculate as wholly wrong, and their changes between electrodes 0.47 eV (94%), with 71% of signs right. In GaN the Fermi level always came out too near the valence band, by up to 1.2 eV. In our own tests, HSE06 in the whole stack differed from its edges alone by a mean of 0.15 eV, and by up to 0.7 (25%). An electrode twice as thick moved two stacks' barriers by up to 0.07 eV (3%), and Quantum ESPRESSO matched VASP's PBEsol barriers to a mean of 0.01 eV (under 1%). Faces of nearly the same energy can have very different barriers, and the search can miss a lower one. Between HfO₂, Hf₀.₅Zr₀.₅O₂ and ZrO₂ on one electrode, beyond the usual shift between those films, 30% of the barriers differed by over 0.25 eV (14% of their mean), and the worst by 2.5 eV, which can reverse the change on switching. So such a difference may come from the face that was found, and not from the film or electrode."], "members": [{"member": "ending in PbO", "HSE06's edges on r²SCAN+rVV10's line-up": 1.45}, {"member": "ending in TiO₂", "note": "It has doubts on a band edge that may pin a lower method.", "HSE06's edges on r²SCAN+rVV10's line-up": 0.95}]}, {"quantity": "the electron barrier at the top electrode, with the polarisation pointing towards it, in eV", "methods_and_checks": ["Each is a shorted, periodic stack at 0 K, relaxed in r²SCAN+rVV10 in VASP from one domain, with interfaces that the learned potential PET-MAD proposed. The other methods are single points on that structure. The electrodes are strained onto the film, by amounts and in cells that can differ between members. An alloy is one ordered arrangement. A stack with an electrode of pure Fe, Co or Ni has collinear spin, and any other has no spin, even if it's magnetic. A barrier is the distance from the Fermi level to the film's band edge, extrapolated to its outermost cations along the straight line of the electrostatic potential at its middle's atoms, whose slope is the field. In a polar (001) fluorite that line is fitted with a tail from each face, which falls to 31% a plane, so its field is the one that the middle would have without the faces' distortions. These ideal interfaces miss our marks against measured ones, which are rough, oxidised and full of defects. Our 52 barriers with HSE06's edges are a mean of 0.6 eV (28%) off, counting three that we couldn't calculate as wholly wrong, and their changes between electrodes 0.47 eV (94%), with 71% of signs right. In GaN the Fermi level always came out too near the valence band, by up to 1.2 eV. In our own tests, HSE06 in the whole stack differed from its edges alone by a mean of 0.15 eV, and by up to 0.7 (25%). An electrode twice as thick moved two stacks' barriers by up to 0.07 eV (3%), and Quantum ESPRESSO matched VASP's PBEsol barriers to a mean of 0.01 eV (under 1%). Faces of nearly the same energy can have very different barriers, and the search can miss a lower one. Between HfO₂, Hf₀.₅Zr₀.₅O₂ and ZrO₂ on one electrode, beyond the usual shift between those films, 30% of the barriers differed by over 0.25 eV (14% of their mean), and the worst by 2.5 eV, which can reverse the change on switching. So such a difference may come from the face that was found, and not from the film or electrode."], "members": [{"member": "ending in PbO", "r²SCAN+rVV10": 0.92, "PBEsol": 0.74, "LDA": 0.67, "RPBE": 0.76, "TASK": 1.11}, {"member": "ending in TiO₂", "note": "It has doubts on a band edge that may pin a lower method.", "r²SCAN+rVV10": 0.43, "PBEsol": 0.25, "LDA": 0.2, "RPBE": 0.28, "TASK": 0.58}], "agreement": {"margin": 0.05, "all methods": {"on_each_member's_sign": {"agree": 2, "disagree": 0}, "on_each_pair's_order": {"agree": 1, "disagree": 0}}, "PBEsol against r²SCAN+rVV10": {"on_each_member's_sign": {"agree": 2, "disagree": 0}, "on_each_pair's_order": {"agree": 1, "disagree": 0}, "mean_difference": -0.18, "mean_absolute_difference_as_percent_of_the_mean_size": 26.7, "mean_absolute_difference_in_changes_between_members_as_percent_of_their_mean_size": 0.0}, "LDA against r²SCAN+rVV10": {"on_each_member's_sign": {"agree": 2, "disagree": 0}, "on_each_pair's_order": {"agree": 1, "disagree": 0}, "mean_difference": -0.24, "mean_absolute_difference_as_percent_of_the_mean_size": 35.6, "mean_absolute_difference_in_changes_between_members_as_percent_of_their_mean_size": 4.1}, "RPBE against r²SCAN+rVV10": {"on_each_member's_sign": {"agree": 2, "disagree": 0}, "on_each_pair's_order": {"agree": 1, "disagree": 0}, "mean_difference": -0.155, "mean_absolute_difference_as_percent_of_the_mean_size": 23.0, "mean_absolute_difference_in_changes_between_members_as_percent_of_their_mean_size": 2.0}, "TASK against r²SCAN+rVV10": {"on_each_member's_sign": {"agree": 2, "disagree": 0}, "on_each_pair's_order": {"agree": 1, "disagree": 0}, "mean_difference": 0.17, "mean_absolute_difference_as_percent_of_the_mean_size": 25.2, "mean_absolute_difference_in_changes_between_members_as_percent_of_their_mean_size": 8.2}}}, {"quantity": "the electron barrier at the top electrode, with the polarisation pointing away from it, with HSE06's band edges, in eV", "methods_and_checks": ["Each is a shorted, periodic stack at 0 K, relaxed in r²SCAN+rVV10 in VASP from one domain, with interfaces that the learned potential PET-MAD proposed. The other methods are single points on that structure. The electrodes are strained onto the film, by amounts and in cells that can differ between members. An alloy is one ordered arrangement. A stack with an electrode of pure Fe, Co or Ni has collinear spin, and any other has no spin, even if it's magnetic. A barrier is the distance from the Fermi level to the film's band edge, extrapolated to its outermost cations along the straight line of the electrostatic potential at its middle's atoms, whose slope is the field. In a polar (001) fluorite that line is fitted with a tail from each face, which falls to 31% a plane, so its field is the one that the middle would have without the faces' distortions. The values with HSE06's edges are r²SCAN+rVV10's, moved by HSE06's shift of the edge in the film's bulk, so for one bulk their changes are r²SCAN+rVV10's own. These ideal interfaces miss our marks against measured ones, which are rough, oxidised and full of defects. Our 52 barriers with HSE06's edges are a mean of 0.6 eV (28%) off, counting three that we couldn't calculate as wholly wrong, and their changes between electrodes 0.47 eV (94%), with 71% of signs right. In GaN the Fermi level always came out too near the valence band, by up to 1.2 eV. In our own tests, HSE06 in the whole stack differed from its edges alone by a mean of 0.15 eV, and by up to 0.7 (25%). An electrode twice as thick moved two stacks' barriers by up to 0.07 eV (3%), and Quantum ESPRESSO matched VASP's PBEsol barriers to a mean of 0.01 eV (under 1%). Faces of nearly the same energy can have very different barriers, and the search can miss a lower one. Between HfO₂, Hf₀.₅Zr₀.₅O₂ and ZrO₂ on one electrode, beyond the usual shift between those films, 30% of the barriers differed by over 0.25 eV (14% of their mean), and the worst by 2.5 eV, which can reverse the change on switching. So such a difference may come from the face that was found, and not from the film or electrode."], "members": [{"member": "ending in PbO", "HSE06's edges on r²SCAN+rVV10's line-up": 1.79}, {"member": "ending in TiO₂", "note": "It has doubts on a band edge that may pin a lower method.", "HSE06's edges on r²SCAN+rVV10's line-up": 1.41}]}, {"quantity": "the electron barrier at the top electrode, with the polarisation pointing away from it, in eV", "methods_and_checks": ["Each is a shorted, periodic stack at 0 K, relaxed in r²SCAN+rVV10 in VASP from one domain, with interfaces that the learned potential PET-MAD proposed. The other methods are single points on that structure. The electrodes are strained onto the film, by amounts and in cells that can differ between members. An alloy is one ordered arrangement. A stack with an electrode of pure Fe, Co or Ni has collinear spin, and any other has no spin, even if it's magnetic. A barrier is the distance from the Fermi level to the film's band edge, extrapolated to its outermost cations along the straight line of the electrostatic potential at its middle's atoms, whose slope is the field. In a polar (001) fluorite that line is fitted with a tail from each face, which falls to 31% a plane, so its field is the one that the middle would have without the faces' distortions. These ideal interfaces miss our marks against measured ones, which are rough, oxidised and full of defects. Our 52 barriers with HSE06's edges are a mean of 0.6 eV (28%) off, counting three that we couldn't calculate as wholly wrong, and their changes between electrodes 0.47 eV (94%), with 71% of signs right. In GaN the Fermi level always came out too near the valence band, by up to 1.2 eV. In our own tests, HSE06 in the whole stack differed from its edges alone by a mean of 0.15 eV, and by up to 0.7 (25%). An electrode twice as thick moved two stacks' barriers by up to 0.07 eV (3%), and Quantum ESPRESSO matched VASP's PBEsol barriers to a mean of 0.01 eV (under 1%). Faces of nearly the same energy can have very different barriers, and the search can miss a lower one. Between HfO₂, Hf₀.₅Zr₀.₅O₂ and ZrO₂ on one electrode, beyond the usual shift between those films, 30% of the barriers differed by over 0.25 eV (14% of their mean), and the worst by 2.5 eV, which can reverse the change on switching. So such a difference may come from the face that was found, and not from the film or electrode."], "members": [{"member": "ending in PbO", "r²SCAN+rVV10": 1.26, "PBEsol": 1.05, "LDA": 1.0, "RPBE": 1.09, "TASK": 1.55}, {"member": "ending in TiO₂", "note": "It has doubts on a band edge that may pin a lower method.", "r²SCAN+rVV10": 0.89, "PBEsol": 0.7, "LDA": 0.65, "RPBE": 0.74, "TASK": 1.12}], "agreement": {"margin": 0.05, "all methods": {"on_each_member's_sign": {"agree": 2, "disagree": 0}, "on_each_pair's_order": {"agree": 1, "disagree": 0}}, "PBEsol against r²SCAN+rVV10": {"on_each_member's_sign": {"agree": 2, "disagree": 0}, "on_each_pair's_order": {"agree": 1, "disagree": 0}, "mean_difference": -0.2, "mean_absolute_difference_as_percent_of_the_mean_size": 18.6, "mean_absolute_difference_in_changes_between_members_as_percent_of_their_mean_size": 5.4}, "LDA against r²SCAN+rVV10": {"on_each_member's_sign": {"agree": 2, "disagree": 0}, "on_each_pair's_order": {"agree": 1, "disagree": 0}, "mean_difference": -0.25, "mean_absolute_difference_as_percent_of_the_mean_size": 23.3, "mean_absolute_difference_in_changes_between_members_as_percent_of_their_mean_size": 5.4}, "RPBE against r²SCAN+rVV10": {"on_each_member's_sign": {"agree": 2, "disagree": 0}, "on_each_pair's_order": {"agree": 1, "disagree": 0}, "mean_difference": -0.16, "mean_absolute_difference_as_percent_of_the_mean_size": 14.9, "mean_absolute_difference_in_changes_between_members_as_percent_of_their_mean_size": 5.4}, "TASK against r²SCAN+rVV10": {"on_each_member's_sign": {"agree": 2, "disagree": 0}, "on_each_pair's_order": {"agree": 1, "disagree": 0}, "mean_difference": 0.26, "mean_absolute_difference_as_percent_of_the_mean_size": 24.2, "mean_absolute_difference_in_changes_between_members_as_percent_of_their_mean_size": 16.2}}}, {"quantity": "the upward polarisation in the film's middle, as a share of the bulk's at the same strain, after relaxing from the upward state", "methods_and_checks": ["Each is a shorted, periodic stack at 0 K, relaxed in r²SCAN+rVV10 in VASP from one domain, with interfaces that the learned potential PET-MAD proposed. The other methods are single points on that structure. The electrodes are strained onto the film, by amounts and in cells that can differ between members. An alloy is one ordered arrangement. A stack with an electrode of pure Fe, Co or Ni has collinear spin, and any other has no spin, even if it's magnetic. The barriers' changes on switching also miss our mark. Eight are a mean of 0.7 eV (130%) from measured ones, which is worse than guessing no change. SrRuO₃'s screening length on BaTiO₃ is 2.1 and 3.4 times two measured ones. An electrode twice as thick moved two stacks' changes by 0.05 eV (14 and 10%). Faces of nearly the same energy can have very different barriers, and the search can miss a lower one. Between HfO₂, Hf₀.₅Zr₀.₅O₂ and ZrO₂ on one electrode, beyond the usual shift between those films, 30% of the barriers differed by over 0.25 eV (14% of their mean), and the worst by 2.5 eV, which can reverse the change on switching. So such a difference may come from the face that was found, and not from the film or electrode."], "members": [{"member": "ending in PbO", "r²SCAN+rVV10": 0.97}, {"member": "ending in TiO₂", "note": "It has doubts on a band edge that may pin a lower method.", "r²SCAN+rVV10": 0.96}]}, {"quantity": "the top electrode's electron barrier with the polarisation pointing away from it, less that with it pointing towards it, in eV", "methods_and_checks": ["Each is a shorted, periodic stack at 0 K, relaxed in r²SCAN+rVV10 in VASP from one domain, with interfaces that the learned potential PET-MAD proposed. The other methods are single points on that structure. The electrodes are strained onto the film, by amounts and in cells that can differ between members. An alloy is one ordered arrangement. A stack with an electrode of pure Fe, Co or Ni has collinear spin, and any other has no spin, even if it's magnetic. A barrier is the distance from the Fermi level to the film's band edge, extrapolated to its outermost cations along the straight line of the electrostatic potential at its middle's atoms, whose slope is the field. In a polar (001) fluorite that line is fitted with a tail from each face, which falls to 31% a plane, so its field is the one that the middle would have without the faces' distortions. A cubic electrode on a perovskite starts from one registry in both polarities, and otherwise each polarity has its own lowest interfaces. A change in their bonding can outweigh the imperfect screening, and reverse the sign. The barriers' changes on switching also miss our mark. Eight are a mean of 0.7 eV (130%) from measured ones, which is worse than guessing no change. SrRuO₃'s screening length on BaTiO₃ is 2.1 and 3.4 times two measured ones. An electrode twice as thick moved two stacks' changes by 0.05 eV (14 and 10%). Faces of nearly the same energy can have very different barriers, and the search can miss a lower one. Between HfO₂, Hf₀.₅Zr₀.₅O₂ and ZrO₂ on one electrode, beyond the usual shift between those films, 30% of the barriers differed by over 0.25 eV (14% of their mean), and the worst by 2.5 eV, which can reverse the change on switching. So such a difference may come from the face that was found, and not from the film or electrode."], "members": [{"member": "ending in PbO", "r²SCAN+rVV10": 0.34, "PBEsol": 0.31, "LDA": 0.33, "RPBE": 0.33, "TASK": 0.44}, {"member": "ending in TiO₂", "note": "It has doubts on a band edge that may pin a lower method.", "r²SCAN+rVV10": 0.46, "PBEsol": 0.46, "LDA": 0.46, "RPBE": 0.46, "TASK": 0.54}], "agreement": {"margin": 0.05, "all methods": {"on_each_member's_sign": {"agree": 2, "disagree": 0}, "on_each_pair's_order": {"agree": 1, "disagree": 0}}, "PBEsol against r²SCAN+rVV10": {"on_each_member's_sign": {"agree": 2, "disagree": 0}, "on_each_pair's_order": {"agree": 1, "disagree": 0}, "mean_difference": -0.015, "mean_absolute_difference_as_percent_of_the_mean_size": 3.8, "mean_absolute_difference_in_changes_between_members_as_percent_of_their_mean_size": 25.0}, "LDA against r²SCAN+rVV10": {"on_each_member's_sign": {"agree": 2, "disagree": 0}, "on_each_pair's_order": {"agree": 1, "disagree": 0}, "mean_difference": -0.005, "mean_absolute_difference_as_percent_of_the_mean_size": 1.3, "mean_absolute_difference_in_changes_between_members_as_percent_of_their_mean_size": 8.3}, "RPBE against r²SCAN+rVV10": {"on_each_member's_sign": {"agree": 2, "disagree": 0}, "on_each_pair's_order": {"agree": 1, "disagree": 0}, "mean_difference": -0.005, "mean_absolute_difference_as_percent_of_the_mean_size": 1.3, "mean_absolute_difference_in_changes_between_members_as_percent_of_their_mean_size": 8.3}, "TASK against r²SCAN+rVV10": {"on_each_member's_sign": {"agree": 2, "disagree": 0}, "on_each_pair's_order": {"agree": 1, "disagree": 0}, "mean_difference": 0.09, "mean_absolute_difference_as_percent_of_the_mean_size": 22.5, "mean_absolute_difference_in_changes_between_members_as_percent_of_their_mean_size": 16.7}}}, {"quantity": "the top electrode's effective screening length, in Å", "methods_and_checks": ["Each is a shorted, periodic stack at 0 K, relaxed in r²SCAN+rVV10 in VASP from one domain, with interfaces that the learned potential PET-MAD proposed. The other methods are single points on that structure. The electrodes are strained onto the film, by amounts and in cells that can differ between members. An alloy is one ordered arrangement. A stack with an electrode of pure Fe, Co or Ni has collinear spin, and any other has no spin, even if it's magnetic. A barrier is the distance from the Fermi level to the film's band edge, extrapolated to its outermost cations along the straight line of the electrostatic potential at its middle's atoms, whose slope is the field. In a polar (001) fluorite that line is fitted with a tail from each face, which falls to 31% a plane, so its field is the one that the middle would have without the faces' distortions. The effective screening length is ε₀ times the barrier's change on switching, over the displacement field's. A cubic electrode on a perovskite starts from one registry in both polarities, and otherwise each polarity has its own lowest interfaces. A change in their bonding can outweigh the imperfect screening, and reverse the sign. The barriers' changes on switching also miss our mark. Eight are a mean of 0.7 eV (130%) from measured ones, which is worse than guessing no change. SrRuO₃'s screening length on BaTiO₃ is 2.1 and 3.4 times two measured ones. An electrode twice as thick moved two stacks' changes by 0.05 eV (14 and 10%). Faces of nearly the same energy can have very different barriers, and the search can miss a lower one. Between HfO₂, Hf₀.₅Zr₀.₅O₂ and ZrO₂ on one electrode, beyond the usual shift between those films, 30% of the barriers differed by over 0.25 eV (14% of their mean), and the worst by 2.5 eV, which can reverse the change on switching. So such a difference may come from the face that was found, and not from the film or electrode."], "members": [{"member": "ending in PbO", "r²SCAN+rVV10": 0.017}, {"member": "ending in TiO₂", "note": "It has doubts on a band edge that may pin a lower method.", "r²SCAN+rVV10": 0.023}]}, {"quantity": "the field along the polarisation, in MV/cm", "methods_and_checks": ["Each is a shorted, periodic stack at 0 K, relaxed in r²SCAN+rVV10 in VASP from one domain, with interfaces that the learned potential PET-MAD proposed. The other methods are single points on that structure. The electrodes are strained onto the film, by amounts and in cells that can differ between members. An alloy is one ordered arrangement. A stack with an electrode of pure Fe, Co or Ni has collinear spin, and any other has no spin, even if it's magnetic. A barrier is the distance from the Fermi level to the film's band edge, extrapolated to its outermost cations along the straight line of the electrostatic potential at its middle's atoms, whose slope is the field. In a polar (001) fluorite that line is fitted with a tail from each face, which falls to 31% a plane, so its field is the one that the middle would have without the faces' distortions. A cubic electrode on a perovskite starts from one registry in both polarities, and otherwise each polarity has its own lowest interfaces. A change in their bonding can outweigh the imperfect screening, and reverse the sign. The barriers' changes on switching also miss our mark. Eight are a mean of 0.7 eV (130%) from measured ones, which is worse than guessing no change. SrRuO₃'s screening length on BaTiO₃ is 2.1 and 3.4 times two measured ones. An electrode twice as thick moved two stacks' changes by 0.05 eV (14 and 10%). Faces of nearly the same energy can have very different barriers, and the search can miss a lower one. Between HfO₂, Hf₀.₅Zr₀.₅O₂ and ZrO₂ on one electrode, beyond the usual shift between those films, 30% of the barriers differed by over 0.25 eV (14% of their mean), and the worst by 2.5 eV, which can reverse the change on switching. So such a difference may come from the face that was found, and not from the film or electrode."], "members": [{"member": "ending in PbO", "r²SCAN+rVV10": -0.81, "PBEsol": -0.75, "LDA": -0.79, "RPBE": -0.79, "TASK": -1.05}, {"member": "ending in TiO₂", "note": "It has doubts on a band edge that may pin a lower method.", "r²SCAN+rVV10": -1.11, "PBEsol": -1.1, "LDA": -1.1, "RPBE": -1.1, "TASK": -1.29}], "agreement": {"margin": 0.3, "all methods": {"on_each_member's_sign": {"agree": 2, "disagree": 0}, "on_each_pair's_order": {"agree": 0, "disagree": 0, "too_close_to_tell": 1}}, "PBEsol against r²SCAN+rVV10": {"on_each_member's_sign": {"agree": 2, "disagree": 0}, "on_each_pair's_order": {"agree": 0, "disagree": 0, "too_close_to_tell": 1}, "mean_difference": 0.035, "mean_absolute_difference_as_percent_of_the_mean_size": 3.6, "mean_absolute_difference_in_changes_between_members_as_percent_of_their_mean_size": 16.7}, "LDA against r²SCAN+rVV10": {"on_each_member's_sign": {"agree": 2, "disagree": 0}, "on_each_pair's_order": {"agree": 0, "disagree": 0, "too_close_to_tell": 1}, "mean_difference": 0.015, "mean_absolute_difference_as_percent_of_the_mean_size": 1.6, "mean_absolute_difference_in_changes_between_members_as_percent_of_their_mean_size": 3.3}, "RPBE against r²SCAN+rVV10": {"on_each_member's_sign": {"agree": 2, "disagree": 0}, "on_each_pair's_order": {"agree": 0, "disagree": 0, "too_close_to_tell": 1}, "mean_difference": 0.015, "mean_absolute_difference_as_percent_of_the_mean_size": 1.6, "mean_absolute_difference_in_changes_between_members_as_percent_of_their_mean_size": 3.3}, "TASK against r²SCAN+rVV10": {"on_each_member's_sign": {"agree": 2, "disagree": 0}, "on_each_pair's_order": {"agree": 0, "disagree": 0, "too_close_to_tell": 1}, "mean_difference": -0.21, "mean_absolute_difference_as_percent_of_the_mean_size": 21.9, "mean_absolute_difference_in_changes_between_members_as_percent_of_their_mean_size": 20.0}}}]}